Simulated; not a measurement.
{"formula": "NaTl2AgF6", "space_group": "R3", "property": "refractive index and optical absorption", "method": {"name": "r²SCAN by independent particles, moved to HSE06's gap, without excitons, local fields, phonons or spin–orbit coupling", "program": "dft", "known_error": "In our tests on 54 crystals with direct gaps over 1.2 eV, it missed the refractive index measured below the gap by 3% on average, while Abbe numbers were about a quarter too high, and absorption near the edge was often only half the measured."}, "notes": ["If p, d or f levels of Tl form a band edge, spin–orbit coupling mixes them, which can brighten a weak or forbidden transition, though not one that parity forbids.", "The onsets share the error of HSE06's gap. In our tests on 80 compounds of Cu or Ag, HSE06 missed the measured gap by 0.35 eV on average, and was usually too narrow.", "In our tests on five halides of Tl or Pb, HSE06's gap with the coupling was 0.4 to 1.0 eV narrower than the measured one.", "Coordinates of k are in the reciprocal axes of the conventional cell.", "The remaining notes are on the crystal's structure and ground state.", "r²SCAN puts Cu's and Ag's filled d levels too high, so such a compound's gap is typically 1 to 2 eV too narrow, and can close.", "With spin–orbit coupling a gap in r²SCAN is usually too narrow, so it needn't be nearer the real one than the gap without."], "caution": "Some of these results are doubtful; see the notes after them.", "structure": {"cell": {"a": 6.165, "c": 15.451}, "sites": [["Na", "3a", 0, 0, 0], ["Tl", "3a", 0, 0, 0.2081], ["Tl", "3a", 0, 0, 0.7242], ["Ag", "3a", 0, 0, 0.5152], ["F", "9b", 0.0262, 0.6812, 0.9363], ["F", "9b", 0.0431, 0.2844, 0.1123]], "relaxed_in": "r²SCAN", "starting_structure": "a calculated one from the Alexandria database"}, "values": {"refractive_index_at_long_wavelengths": 1.68, "electronic_permittivity": 2.82, "refractive_index_at_589_nm": 1.72, "refractive_index_at_589_nm_by_polarisation": {"across c": 1.71, "along c": 1.73}, "birefringence_at_long_wavelengths": 0.017, "birefringence_at_589_nm": 0.022, "abbe_number": 24, "onset_of_direct_absorption_at_1_per_μm_eV": 3.89, "onset_above_band_gap_eV": 0.36, "onset_of_direct_absorption_at_10_per_μm_eV": 4.0, "direct_absorption_at_589_nm_per_μm": 0, "efficiency_of_an_ideal_solar_cell_0.5_μm_thick_by_direct_absorption_percent": 0.2}, "ground_state": {"method": "r²SCAN", "program": "dft", "energy_above_hull_meV_per_atom": 39, "magnetic_order": "none"}, "notes_on_the_results": {"notes": ["Every transition is moved up by 1.44 eV, which makes the least direct gap 3.72 eV, as in HSE06. The band gap in HSE06 is 3.54 eV, and without phonons nothing is absorbed between the two.", "The transition across r²SCAN's least direct gap, at the zone-boundary point k = (0, 0, 1.5), is weak: its Kane energy 2|p|²/m is 0.02 eV, as a mean over polarisations (0.03 across c and 0.00 along c). That is summed over the 2 transitions within about 0.03 eV of the lowest. The first transition at that point whose mean Kane energy is 1 eV or more lies 0.59 eV higher.", "The polarisations' onsets lie close together: their spread, from where one reaches 1 per μm to where all do, is 0.03 eV.", "Up to 11 eV, the mean ε₂, smoothed by 0.1 eV, has 6 peaks, of which the lowest in energy and the most prominent are 0.75 at 4.1 eV, 2.1 at 4.6 eV, 1.9 at 5.2 eV and 3.2 at 8.3 eV.", "Spin–orbit coupling, which is left out, narrows the least direct gap by 0.13 eV, and may move the onsets by as much.", "The remaining notes are on the crystal's structure and ground state.", "The crystal's relaxation began in space group P1 with 10 atoms in the primitive cell, and ended within 0.03 Å of the higher symmetry of space group R3."]}, "run_times": {"this_property": ["HSE06 single point with band energies (10 atoms, 60 k-points, bands at 10 k-points): 96 s on 16 vCPUs (Intel Xeon).", "r²SCAN single point with independent-particle optics (10 atoms, 5×5×5 k-mesh, 83 bands, k·p interpolation between the k-points): 2.2 min on 4 vCPUs (Intel Xeon).", "r²SCAN single point with independent-particle optics (10 atoms, 5×5×5 k-mesh, 1 k-point for the optics, 16 empty bands): 61 s on 4 vCPUs (Intel Xeon).", "Together these used 39 vCPU-minutes."]}}